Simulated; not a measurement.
{"formula": "NaBS2", "space_group": "R-3c", "property": "doping limits", "method": {"name": "r²SCAN supercells of the charged native defects, at one k-point, corrected for their size, and set against HSE06's band edges", "program": "VASP 6.6.1, with our DFT code for the band edges and the permittivity, and pydefect 0.10.1 for the correction", "known_error": "Where two crystals' limits differed by 0.75 eV or more, the one with the lower value had reached the higher measured carrier density in 26 of 26 p-type pairs, mostly against three oxides, and 36 of 47 n-type ones, and in wide gaps the limits can be too hopeful by 0.7 eV or more."}, "notes": ["The limits are from vacancies of Na, B and S; the vacancy of a whole B₃S₆ ion; interstitial Na, B and S; the antisites S on Na, S on B, Na on S and B on S. Net charges are in brackets, with any spin. With its electrons paired, each is taken at its usual charges, or, if it has none, at growing charges of both signs, up to one that is too great for it, and beyond 4 only as far as its ions' full charges lead. Unpaired electrons are tried where one of those states has a level for them. A listed state needn't be the defect's stable one anywhere in the gap, and at a high charge may include carriers that the host traps beside it. No molecular ion was calculated as an interstitial. The supercell has 48 atoms, and its images lie 10.0 Å apart. There, at one mean-value k-point, away from Γ, VASP relaxed 70 defect structures with PBEsol, and then, with r²SCAN, each defect's best at each charge that it held. A relaxation stops, often at its first step in the second functional, once it is predicted to gain under 4 meV more in the first or 8 meV in the second, and that gain is counted. One that runs out of steps may have up to 50 meV left. The size correction (after Kumagai and Oba) uses a static permittivity of 7.4 to 9.5 by axis.", "A limit is the Fermi level at which the first of these native defects costs nothing, and says nothing of whether a dopant dissolves or is shallow.", "The remaining notes are on the crystal's structure and ground state.", "The gap in r²SCAN is typically 20 to 30% too narrow, by our tests."], "caution": "Some of these results are doubtful; see the notes after them.", "values": {"host_band_gap_eV": 3.5, "p_type_limit_above_valence_band_eV": null, "n_type_limit_below_conduction_band_eV": 1.3, "growth_for_these_limits": "the best for each doping"}, "structure": {"cell": {"a": 15.09, "c": 7.475}, "sites": [["Na", "18e", 0.4624, 0, 0.25], ["B", "18e", 0.1182, 0, 0.25], ["S", "18e", 0.2354, 0, 0.25], ["S", "18e", 0.8764, 0, 0.25]], "relaxed_in": "r²SCAN", "starting_structure": "a measured one from the Crystallography Open Database"}, "ground_state": {"method": "r²SCAN", "program": "our DFT code", "energy_above_hull_meV_per_atom": 3, "magnetic_order": "none"}, "notes_on_the_results": {"notes": ["Aligned by the mean electrostatic potential, HSE06's valence-band top lies 0.42 eV below r²SCAN's, and its conduction-band bottom 0.21 eV above r²SCAN's, whose gap is 2.87 eV with the supercell's settings. The chemical potentials are bounded by the crystal's competing phases, calculated in our DFT code with r²SCAN at 0 K. Any lower form of its own formula is ignored. These energies put the crystal 3 meV per atom above its competing phases of other formulas, which is within the functional's error, so it is taken as level with them, which narrows the chemical potentials' range or fixes them.", "p-type limit: not settled, since the whole cell rearranged around one form of interstitial B (3+) and S on Na (3+), which might pin first. The structures that did settle put it at −0.04 eV or more, counted from the valence-band top into the gap. Only with the Fermi level at that value would the B₃S₆ vacancy (3+) cost nothing. This is with chemical potentials, counted from the elements at 0 K, of −2.09 eV for Na, −1.42 eV for B and −0.07 eV for S, in equilibrium with solid Na₃BS₃ from the Materials Project, solid Na₃B₅S₉ from the Materials Project and solid Na₂B₂S₅ from the Materials Project.", "In that growth, with the Fermi level at the valence-band top, the formation energies, in the order in which the donors would pin it, are 0.12 eV for the B₃S₆ vacancy (3+), 0.06 eV for interstitial Na (+), 0.37 eV for S on Na (+), 1.44 eV for Na on S (3+), 0.48 eV for S on B (+), 1.60 eV for the S vacancy (2+), 2.00 eV for Na on S (2+, spin 1/2), 4.30 eV for interstitial B (3+), 1.45 eV for Na on S (+), 3.44 eV for B on S (2+, spin 1/2), 1.89 eV for the S vacancy (+, spin 1/2), 3.93 eV for interstitial B (2+, spin 1/2) and 3.90 eV for B on S (+). Where a defect costs more at a greater charge, by these energies it never takes that charge with the Fermi level in the gap. For B on S (3+) and B on S (5+) there is only a rough estimate from PBEsol, by which each would pin the Fermi level later. Around the B₃S₆ vacancy (3+), its 6 nearest B (at first 4.14 Å away) move about 0.05 Å inwards, and its 9 nearest Na (at first 4.56 to 5.05 Å away) move by up to 0.2 Å outwards, counted from where the ion's middle was.", "n-type limit: 1.30 eV, counted from the conduction-band bottom into the gap. With the Fermi level there, the Na vacancy (−) costs nothing. This is with chemical potentials, counted from the elements at 0 K, of −1.74 eV for Na, −0.36 eV for B and −0.78 eV for S, in equilibrium with solid Na₃BS₃ from the Materials Project, solid Na₃B₅S₉ from the Materials Project and solid Na₄B₉S₉ (structure by analogy). The limit depends on how stable solid Na₄B₉S₉ really is, for which only a predicted structure was used.", "In that growth, with the Fermi level at the conduction-band bottom, the formation energies, in the order in which the acceptors would pin it, are −1.30 eV for the Na vacancy (−), −1.48 eV for interstitial S (2−), −1.25 eV for the B vacancy (3−), −0.23 eV for the B vacancy (2−, spin 1/2), 0.21 eV for S on Na (−), 0.77 eV for the S vacancy (2−), 0.51 eV for the S vacancy (−, spin 1/2), 1.58 eV for B on S (3−), 1.07 eV for B on S (2−, spin 1/2), 0.57 eV for interstitial S (−, spin 1/2), 2.30 eV for B on S (−) and 2.45 eV for Na on S (−). Where a defect costs more at a greater charge, by these energies it never takes that charge with the Fermi level in the gap. For S on Na (3−) and Na on S (3−) there is only a rough estimate from PBEsol, by which each would pin the Fermi level later. Around the Na vacancy (−), its 7 nearest S (at first 2.95 to 3.43 Å away) move by up to 0.3 Å outwards and 0.1 Å inwards, and its 2 nearest B (at first 3.40 Å away) move about 0.05 Å outwards.", "HSE06 often falls short in a gap this wide. DD-RSH-CAM, a hybrid whose exact exchange follows the crystal's screening in r²SCAN, puts the band edges 4.6 eV apart, by our DFT code and without spin–orbit coupling. With its edges in place of HSE06's, the same defects would give an n-type limit of 1.83 eV. In our tests on four oxides and nitrides, published n-type limits lay within about 0.2 eV of DD-RSH-CAM's, and three p-type ones between the two hybrids'.", "S on Na (2+), S on B (3+) and S on B (2+) are left out, since each doesn't hold that charge here, and takes electrons from the valence band or from distant atoms. Whether a defect holds a charge was tested only in PBEsol or r²SCAN, so a state that is left out might be held with the Fermi level between r²SCAN's band edge and HSE06's."]}, "run_times": {"this_property": ["Our DFT code, r²SCAN single point (24 atoms, 3×3×3 k-mesh): 10 s on 4 vCPUs (Intel Xeon).", "Our DFT code, HSE06 single point with band energies (24 atoms, 3×3×3 k-mesh, bands at 2 k-points): 94 s on 16 vCPUs (Intel Xeon).", "Our DFT code, r²SCAN single point with band energies (24 atoms, 54 k-points, bands at 4 k-points): 15 s on 4 vCPUs (Intel Xeon).", "Our DFT code, r²SCAN DFPT Γ-point phonons, permittivity and Born charges with their ground state (24 atoms, 32 k-points, further k-points of its own for the field's response): 1.8 min on 16 vCPUs (Intel Xeon).", "pydefect, finite-size charge corrections, 95 runs: 2 to 3 s each on 4 vCPUs, summing to 4.3 min.", "Our DFT code, r²SCAN DFPT permittivity and Born charges with their ground state (24 atoms, 32 k-points, further k-points of its own for the field's response): 36 s on 16 vCPUs (AMD EPYC).", "Our DFT code, RPA@r²SCAN dielectric matrix at one q-point with its ground state (24 atoms, 2 k-points, 2,050 empty bands, 150 eV screening cutoff): 2.4 min on 16 vCPUs (Intel Xeon).", "Our DFT code, DD-RSH-CAM single point (24 atoms, 3×3×3 k-mesh): 2.1 min on 16 vCPUs (Intel Xeon).", "Our DFT code, DD-RSH-CAM's screened stand-in single point with band energies (24 atoms, 3×3×3 k-mesh, bands at 2 k-points): 94 s on 16 vCPUs (Intel Xeon).", "Its runs, timed or not, include those on the perfect crystal, and any on an element, but not those behind its hull of competing phases."]}}